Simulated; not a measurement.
{"formula": "TlMgF3", "space_group": "Pm-3m", "property": "relaxed structure and formation energy", "method": {"name": "r²SCAN", "program": "our DFT code", "known_error": "On oxides and halides in our tests, it missed measured formation enthalpies by 0.07 eV per atom and volumes by 1% on average. Its competing phases and elements may have used any of our builds. Put on one zero, their energies agreed within 0.13 meV per atom in nine of ten, but about one magnetic run in fifty ended in another state."}, "notes": ["A learned potential took the relaxation's first steps, and DFT finished it. No distortion of lower symmetry was looked for, except any that an order of spins or orbitals brings, so the crystal may be unstable against one.", "The values with spin–orbit coupling rest on a further run, with no atom moved. All the others leave it out. In our tests on six compounds, our DFT code and VASP differed by 0.01 eV per atom on average in the coupling's effect on the formation energy.", "The hull is built from a list of measured and predicted phases of these elements, in the same method. Most of those were relaxed by a learned potential and then loosely by DFT, which in a few left the potential's cell as it was.", "Without spin–orbit coupling, which lowers free atoms of Tl, Pb, Bi and Po, the cohesive energy is too high.", "The formation energy is relative to hcp Tl, hcp Mg and F₂ molecules.", "Our list of phases has no other structure of this formula, so none was compared.", "The relaxed crystal is itself among the listed phases, one from the Materials Project.", "Without spin–orbit coupling, the gap in r²SCAN of a halide of Tl or Pb is typically about 10% too narrow.", "With spin–orbit coupling a gap in r²SCAN is usually too narrow, so it needn't be nearer the real one than the gap without."], "structure": {"cell": {"a": 4.08}, "sites": [["Tl", "1a", 0, 0, 0], ["Mg", "1b", 0.5, 0.5, 0.5], ["F", "3c", 0, 0.5, 0.5]], "relaxed_in": "r²SCAN", "before_relaxation": {"source": "a calculated one from the Materials Project", "space_group": "Pm-3m", "cell": {"a": 4.077}, "sites": [["Tl", "1a", 0, 0, 0], ["Mg", "1b", 0.5, 0.5, 0.5], ["F", "3c", 0, 0.5, 0.5]]}}, "values": {"formation_energy_eV_per_atom": -3.069, "energy_above_hull_meV_per_atom": 0, "cohesive_energy_eV_per_atom": 4.36, "band_gap_eV": 4.65, "gap_is_direct": false, "least_direct_gap_eV": 4.7, "density_g_per_cm3": 6.98, "volume_Å3_per_atom": 13.59, "magnetic_order": "none", "formation_energy_with_spin_orbit_eV_per_atom": -3.03, "band_gap_with_spin_orbit_eV": 4.41, "least_direct_gap_with_spin_orbit_eV": 4.47, "dimensions_of_bonding": 3, "is_polar": false, "nearest_neighbours_Å": {"Mg–F": 2.04, "Tl–F": 2.89}, "neighbours": {"Tl": "12 F at 2.89 Å [TlF₁₂ cuboctahedron]", "Mg": "6 F at 2.04 Å [MgF₆ octahedron]", "F": "2 Mg at 2.04 Å (180° apart) and 4 Tl at 2.89 Å"}, "shortest_distances_of_other_pairs_Å": {"Tl–Mg": 3.53}, "lowest_mixture_of_other_formulas": [{"formula": "Tl4Mg3F10", "space_group": "I4/mmm", "share_of_atoms": 0.85, "formation_energy_eV_per_atom": -2.932, "structure_is_from": "Alexandria"}, {"formula": "MgF2", "space_group": "P4_2/mnm", "share_of_atoms": 0.15, "formation_energy_eV_per_atom": -3.835, "structure_is_from": "the Materials Project"}], "energy_above_that_mixture_meV_per_atom": -1}, "notes_on_the_results": {"notes": ["Through its 12 F, Tl shares faces with 6 Tl and 8 Mg, and corners with 12 Tl. Through its 6 F, Mg shares faces with 8 Tl, and corners with 6 Mg (Mg–F–Mg 180°).", "No moments survive from a start with parallel spins.", "The band gap is indirect, from M to X. The least direct gap lies at X."]}, "run_times": {"relaxation_and_ground_state": ["The learned potential PET-MAD, first guess at the structure, which DFT may not use (5 atoms): 9 s on 4 vCPUs (AMD EPYC).", "Our DFT code, r²SCAN single point, 2 runs (5 atoms): 3 s (128 k-points, spin-polarised) and 3 s (5×5×5 k-mesh) on 4 vCPUs.", "Our DFT code, r²SCAN relaxation, 2 runs (5 atoms): 5 s (128 k-points, 5 steps) and 7 s (9×9×9 k-mesh, 2 steps) on 4 vCPUs (Intel Xeon).", "Our DFT code, r²SCAN single point with band energies, 3 runs (5 atoms, 128 k-points): from 2 s (bands at 10 k-points) to 6 s (bands at 50 k-points) on 4 vCPUs, summing to 12 s.", "Our DFT code, r²SCAN+SOC single point with band energies, 2 runs (5 atoms, 5×5×5 k-mesh): 4 s (bands at 10 k-points) and 6 s (with a search for the band edges over many further k-points) on 4 vCPUs.", "Together these used 3.3 vCPU-minutes."]}}